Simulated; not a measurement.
{"formula": "C25H20Cl4O8S4Si", "space_group": "I-4", "property": "electric field gradients and quadrupole couplings", "method": {"name": "r²SCAN+rVV10", "program": "dft", "known_error": "In our tests on 74 crystals, 83 quadrupole couplings of various elements lay typically 10% from the measured ones, and within 25% four times in five, though small ones can be far off."}, "notes": ["The gradients are for atoms at rest. Vzz is the tensor's principal value of largest size. A coupling is the size of eQVzz/h, for the isotope's tabulated quadrupole moment Q (Stone, IAEA, INDC(NDS)-0833, 2021). A site's number counts its element's sites in the structure's order.", "Our tests had no ²H. Where water or a CH₃, NH₃ or NH₄ group turns, a measured coupling is an average, and can be far smaller.", "The remaining notes are on the crystal's structure and ground state.", "In a crystal of molecules, the gap in r²SCAN+rVV10 was typically 35 to 45% narrower than by G₀W₀ in our tests."], "caution": "Some of these results are doubtful; see the notes after them.", "values": {"sites": {"H1": {"Vzz_1e21_V_per_m2": 2.96, "asymmetry": 0.08, "isotope": "2H", "quadrupole_coupling_size_MHz": 0.205, "highest_NQR_line_MHz": 0.158}, "H2": {"Vzz_1e21_V_per_m2": 2.71, "asymmetry": 0.07, "isotope": "2H", "quadrupole_coupling_size_MHz": 0.187, "highest_NQR_line_MHz": 0.144}, "H3": {"Vzz_1e21_V_per_m2": 2.59, "asymmetry": 0.07, "isotope": "2H", "quadrupole_coupling_size_MHz": 0.179, "highest_NQR_line_MHz": 0.137}, "H4": {"Vzz_1e21_V_per_m2": 2.64, "asymmetry": 0.07, "isotope": "2H", "quadrupole_coupling_size_MHz": 0.182, "highest_NQR_line_MHz": 0.14}, "H5": {"Vzz_1e21_V_per_m2": 2.75, "asymmetry": 0.07, "isotope": "2H", "quadrupole_coupling_size_MHz": 0.19, "highest_NQR_line_MHz": 0.146}, "Si": {"Vzz_1e21_V_per_m2": -0.27, "asymmetry": 0.0}, "C1": {"Vzz_1e21_V_per_m2": 0.016, "asymmetry": 0.0}, "C2": {"Vzz_1e21_V_per_m2": -1.96, "asymmetry": 0.86}, "C3": {"Vzz_1e21_V_per_m2": 1.4, "asymmetry": 0.97}, "C4": {"Vzz_1e21_V_per_m2": -2.45, "asymmetry": 0.83}, "C5": {"Vzz_1e21_V_per_m2": -2.47, "asymmetry": 0.65}, "C6": {"Vzz_1e21_V_per_m2": 4.39, "asymmetry": 0.22}, "C7": {"Vzz_1e21_V_per_m2": 4.46, "asymmetry": 0.16}, "O1": {"Vzz_1e21_V_per_m2": 17.0, "asymmetry": 0.9, "isotope": "17O", "quadrupole_coupling_size_MHz": 10.5, "highest_NQR_line_MHz": 2.83}, "O2": {"Vzz_1e21_V_per_m2": 17.1, "asymmetry": 0.9, "isotope": "17O", "quadrupole_coupling_size_MHz": 10.6, "highest_NQR_line_MHz": 2.85}, "S": {"Vzz_1e21_V_per_m2": 17.0, "asymmetry": 0.62, "isotope": "33S", "quadrupole_coupling_size_MHz": 28.6, "highest_NQR_line_MHz": 15.2}, "Cl": {"Vzz_1e21_V_per_m2": 40.5, "asymmetry": 0.02, "Vzz_axis": "towards a neighbouring C", "isotope": "35Cl", "quadrupole_coupling_size_MHz": 80.1, "highest_NQR_line_MHz": 40.0}}}, "structure": {"cell": {"a": 12.914, "c": 8.831}, "sites": [["H", "8g", 0.0702, 0.3598, 0.7212], ["H", "8g", 0.0689, 0.2643, 0.4355], ["H", "8g", 0.1081, 0.8598, 0.4282], ["H", "8g", 0.1798, 0.2642, 0.3161], ["H", "8g", 0.2136, 0.7709, 0.421], ["Si", "2a", 0, 0, 0], ["C", "2c", 0, 0.5, 0.25], ["C", "8g", 0.0016, 0.884, 0.8782], ["C", "8g", 0.0368, 0.2863, 0.7534], ["C", "8g", 0.0444, 0.765, 0.6872], ["C", "8g", 0.0664, 0.8614, 0.7588], ["C", "8g", 0.1285, 0.2159, 0.3851], ["C", "8g", 0.1591, 0.8101, 0.4957], ["O", "8g", 0.0752, 0.1437, 0.2884], ["O", "8g", 0.0982, 0.7294, 0.5655], ["S", "8g", 0.0864, 0.215, 0.8997], ["Cl", "8g", 0.0065, 0.388, 0.1337]], "relaxed_in": "r²SCAN+rVV10", "starting_structure": "a measured one from the Crystallography Open Database"}, "ground_state": {"method": "r²SCAN+rVV10", "program": "dft", "energy_above_hull_meV_per_atom": 398, "magnetic_order": "none"}, "notes_on_the_results": {"notes": ["Among the atoms of Cl, Vzz lies along 4 different directions.", "By Löwdin's projections, Cl's p orbital along the axis of Vzz holds 1.21 electrons, and the two across it 1.94 each on average. These counts move charge from anions to cations, so they compare only between sites with like neighbours, and to about 0.03 electron. In our tests such counts followed large changes of a gradient, but not always those of about 10%.", "Where the asymmetry is near 1, Vzz's sign and axis say little."]}, "run_times": {"this_property": ["r²SCAN+rVV10 single point with electric field gradients (62 atoms, 48 k-points): 32 s on 16 vCPUs (AMD EPYC).", "r²SCAN+rVV10 single point (62 atoms, 48 k-points): 48 s on 16 vCPUs (AMD EPYC).", "Together these used 21 vCPU-minutes."]}}